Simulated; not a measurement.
{"formula": "Mg2NiIn", "space_group": "P6_3/mmc", "property": "Bader charges", "method": {"name": "r²SCAN, with Bader's analysis of the density", "program": "our DFT code", "known_error": "In our tests on over 100 crystals, our DFT code's and VASP's mean charges of an element differed by 0.01 e in the median, and by about 0.3 e at most, in perchlorates, where our DFT code's match a calculation with all the electrons."}, "notes": ["A Bader charge is not an oxidation state: in a salt it's usually smaller, and in an alloy it also counts how the atoms share the space.", "Our own script averages the atoms' charges, and gives any maximum of the density on a bond between two like atoms of a non-metal or metalloid to those atoms.", "Electrons between the atoms, as in an electride, count as an atom's unless the density has a maximum there."], "values": {"mean_charges_e": {"Mg": 1.46, "Ni": -2.18, "In": -0.73}, "mean_basin_volumes_Å3": {"Mg": 7.3, "Ni": 30.1, "In": 28.6}}, "structure": {"cell": {"a": 4.485, "c": 8.423}, "sites": [["Mg", "4f", "1/3", "2/3", 0.577], ["Ni", "2c", "1/3", "2/3", 0.25], ["In", "2b", 0, 0, 0.25]], "relaxed_in": "r²SCAN", "starting_structure": "a calculated one from the Open Quantum Materials Database"}, "ground_state": {"method": "r²SCAN", "program": "our DFT code", "energy_above_hull_meV_per_atom": 3, "magnetic_order": "none"}, "run_times": {"this_property": ["Our DFT code, r²SCAN single point with Bader charges (8 atoms, 726 k-points): 21 s on 4 vCPUs (AMD EPYC)."]}}